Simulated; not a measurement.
{"formula": "Sr2GeO4", "space_group": "Pna2_1", "property": "lattice thermal conductivity", "of": {"temperature_K": 600}, "method": {"name": "the phonons' Boltzmann equation with three-phonon, four-phonon and isotope scattering, and wave-like tunnelling between branches, on forces from r²SCAN", "program": "The DFT code, phono3py 4.13 and FourPhonon 1.3, with our own scripts for the force constants", "known_error": "In our tests near 300 K, some in PBEsol, crystals that were too anharmonic for this method or had imaginary modes came out at 0.3 to 4 times the measured value."}, "notes": ["The crystal is taken as perfectly ordered, and any mixing of its elements on one kind of site, as in a solid solution, would usually lower the conductivity, and greatly if their masses differ widely.", "An element's sites are numbered in the order in which the structure lists them.", "Wavevectors q are in the reciprocal axes of the conventional cell.", "The remaining notes are on the crystal's structure and ground state.", "The gap in r²SCAN is typically 20 to 30% too narrow, by our tests."], "caution": "Some of these results are doubtful; see the notes after them.", "values": {"conductivity_W_per_m_K": null}, "structure": {"cell": {"a": 14.306, "b": 5.877, "c": 9.936}, "sites": [["Sr", "4a", 0.0442, 0.2237, 0], ["Sr", "4a", 0.1209, 0.203, 0.3672], ["Sr", "4a", 0.1286, 0.728, 0.7721], ["Sr", "4a", 0.2035, 0.7088, 0.142], ["Ge", "4a", 0.0207, 0.2723, 0.6536], ["Ge", "4a", 0.2355, 0.7188, 0.486], ["O", "4a", 0.005, 0.0458, 0.7651], ["O", "4a", 0.0301, 0.4782, 0.2221], ["O", "4a", 0.0433, 0.7865, 0.0051], ["O", "4a", 0.1232, 0.82, 0.5186], ["O", "4a", 0.1364, 0.3313, 0.6134], ["O", "4a", 0.2025, 0.1444, 0.135], ["O", "4a", 0.2038, 0.4652, 0.9305], ["O", "4a", 0.2478, 0.5074, 0.3624]], "relaxed_in": "r²SCAN", "starting_structure": "a calculated one from the Materials Project"}, "ground_state": {"method": "r²SCAN", "program": "dft", "energy_above_hull_meV_per_atom": 0, "magnetic_order": "none"}, "notes_on_the_results": {"notes": ["The conductivity isn't settled, since at 600 K the calculated widths of its phonons are on average 8.2% of their frequencies, and we trust this perturbation theory only up to 8%. The fitted force constants give no imaginary phonon.", "The solution itself came to 1.01 W/(m K), as a mean over directions. That and the figures below may be far off, and count as no values. In our tests, crystals that were too anharmonic mostly came out at 0.4 to 0.9 times their measured conductivities, but CuI at 4 times. The force constants were fitted to the forces in 70 randomly displaced supercells, with Born charges found by perturbation theory with r²SCAN.", "By direction, the solution came to 1.12 W/(m K) along a, 0.99 along b and 0.93 along c.", "The heat capacity is 2.60 MJ/(m³ K). In displacements as large as classical thermal motion's, the cubic forces are 24% of the harmonic ones. The strongest bonds set that figure, which says little of a loosely held atom. Over all the modes, most of which carry little heat, the phonons' widths are on average 8.2% of their frequencies. Four-phonon collisions make 21% of the scattering of those that carry the heat.", "Half of the heat is carried by phonons below 42 cm⁻¹, and nine tenths below 135, in a spectrum that reaches 817 and whose widest gap runs from 439 to 668. Half is carried by free paths of over 6.8 nm, in modes that hold 0.44% of the heat capacity. Half is carried by phonons that are faster than 2.6 km/s, and half by those that live longer than 2.8 ps. These medians follow whichever modes still carry the heat, so more scattering can raise them.", "By frequency, in steps of 50 cm⁻¹ from zero, the shares of the heat are 63, 23, 5, 2, 1, 0 and 1%, with 5% above 350. By branch, counted from the lowest at each wavevector, the first 6 carry 29, 30, 7, 3, 4 and 1%, and the other 162 together 26%.", "These are the 8 modes with the largest shares of the heat on this mesh of 63 wavevectors, each with its number of equivalent wavevectors, its frequency, speed and lifetime, and their joint share: branch 2 at q = (1/3, 0, 0), ×2, 23 cm⁻¹, 2.9 km/s, 9.7 ps, 5.6%; branch 1 at q = (1/3, 0, 0), ×2, 21 cm⁻¹, 2.7 km/s, 10 ps, 5.1%; branch 1 at q = (1/3, 1/7, 0), ×4, 32 cm⁻¹, 2.7 km/s, 5.1 ps, 4.8%; branch 2 at q = (0, 1/7, 0), ×2, 24 cm⁻¹, 2.9 km/s, 8.2 ps, 4.7%; branch 1 at q = (0, 1/7, 0), ×2, 24 cm⁻¹, 2.9 km/s, 8.1 ps, 4.6%; branch 1 at q = (1/3, 1/7, 1/3), ×8, 44 cm⁻¹, 2.4 km/s, 2.8 ps, 4.4%; branch 2 at q = (1/3, 0, 1/3), ×4, 43 cm⁻¹, 3.0 km/s, 2.9 ps, 4.3%; branch 2 at q = (1/3, 1/7, 1/3), ×8, 48 cm⁻¹, 2.8 km/s, 1.9 ps, 3.9%. The modes nearest Γ also stand for the longer waves that the mesh misses, so their shares, and those of the lowest frequencies, depend on the mesh. The four-phonon rates are sampled at random, so the lifetime and share of a mode that is scattered mostly that way can be far off.", "It would be 12% higher without four-phonon scattering, the same with one isotope of each element, and the same by relaxation times. Tunnelling between modes gives 65% of it, or 0.66 W/(m K), which is left out of the shares of the heat above. Our own correction for the longest sound waves, which phono3py's mesh samples poorly, gives 8% of the conductivity. In grains of 100 nm, whose walls scatter every phonon, it is 0.98 W/(m K), or 97% as much. That includes 0.65 W/(m K) of tunnelling, which was calculated again with the walls' scattering added to the modes' widths. Of the heat in those grains, tunnelling aside, half is carried below 43 cm⁻¹ and nine tenths below 146, and the lowest three branches carry 63%. With tunnelling, the conductivity within such a grain is 1.07 W/(m K) along a, 0.95 along b and 0.91 along c. Tunnelling isn't calculated again for the mean values without four-phonon scattering and with one isotope of each element, but is held at 0.66 W/(m K).", "By the fitted force constants, the lowest optical mode at Γ is 55 cm⁻¹, with 71% of its kinetic energy on Sr (51% on Sr1) and 25% on O (10% on O1); and the lowest mode of the waves that double the cell, at q = (1/2, 0, 0), is 31 cm⁻¹, moving the atoms mostly along c, with 59% of its kinetic energy on Sr (17% on Sr1 and 15% on Sr3), 22% on Ge (11% on Ge2 and 11% on Ge1) and 19% on O. Under 40 cm⁻¹ the fit can be off by tens of cm⁻¹, and can hide a weak instability. A mode can be low because its atoms are heavy, so these shares needn't show which atom is held most loosely.", "At 600 K its phonons are strongly damped. Heat then also shifts their frequencies, which is left out, and can change the value by a third or more.", "A separate calculation of its harmonic spectrum, by frozen waves, found no imaginary mode at its own wavevectors."]}, "run_times": {"this_property": ["Drawing of randomly displaced supercells: 9 s on 4 vCPUs (AMD EPYC).", "r²SCAN single point, 74 runs: from 16 s (224 atoms, 1 k-point) to 1.8 min (280 atoms, 3 k-points) on 16 vCPUs (AMD EPYC), summing to 52 min.", "r²SCAN DFPT permittivity and Born charges with their ground state (56 atoms, 12 k-points, further k-points of its own for the field's response): 85 s on 16 vCPUs (AMD EPYC).", "phono3py and FourPhonon, phonon Boltzmann transport with three-phonon scattering and randomly sampled four-phonon processes, after a fit of force constants to given forces (56 atoms, 63 three-phonon q-points): 23 min on 32 vCPUs (AMD EPYC).", "Together these used 27 vCPU-hours."]}}